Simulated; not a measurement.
{"material": "amorphous Sc₀.₈Zr₀.₂O₁.₆ on GaN", "family": "amorphous insulators on GaN and silicon carbide", "design": {"channel": "GaN", "host": "Sc", "guest": "Zr", "share": 0.2, "nitrogen": 0}, "what": "one periodic stack of amorphous Sc₀.₈Zr₀.₂O₁.₆ and GaN(0001), with two interfaces", "formula": "Ga120Sc32Zr8H18N120O73", "method": "Quenched from the melt with the learned potential PET-MAD, and partly relaxed in r²SCAN with the channel's inner planes held. The barriers use this stack's line-up, HSE06 edges for the channel, and dielectric-dependent PBE0 edges for the vibrating glass. The channel is two mirrored halves, whose backs are capped with hydrogen and face each other across a gap.", "check_against_measurements": {"summary": "Barriers for holes were compared with 18 photoemission values from three groups, mostly of simple oxides on GaN. A change of insulator within one group's values was 0.63 eV off, against 1.03 eV for predicting no change, but among the metal oxides alone it was hardly better than predicting no change. Barriers for electrons failed the same check (1.6 eV off, no better than no change), and oxynitrides, the interface's own dipole and the other properties are unchecked.", "properties": {"barrier for holes": {"bar": "missed, with an error in a change of 0.63 eV, where 0.5 was allowed and predicting no change gives 1.03", "least_change_taken_as_resolved": "0.65 eV"}}, "failed": {"barrier for electrons": "an error in a change of 1.63 eV, against a bar of 0.50 and 1.60 for predicting no change"}}, "known_limit": "Against 12 measured cases on GaN and SiC, ten of this method's conduction edges were within about 0.8 eV, as often high as low. MgO's was about 3 eV too low, and that of an oxide of Al and Ti 1.5 eV too high. So a change in the barrier for electrons between insulators was no better than predicting none.", "caveats": ["By our own rule, a cell is partly crystallised if its cations' strongest Bragg peak is over half a perfect crystal's. Glassy ones have 0.15 to 0.4 of it, and some lie between.", "The hybrid's gaps of these glasses can miss those of real films by about 2 eV either way. Silica's is 9.9 eV against a measured 8.9 (Afanas'ev and Stesmans, 2000), and MgO's barriers on GaN are 2.3 eV for holes and 0.1 for electrons, against a measured 1.2 and 2.8 (Supardan and colleagues, 2019)."], "quench_ps": 13.8, "partly_crystallised": false, "strongest_bragg_peak_of_the_cations": 0.474, "barriers_ev": {"electrons": 1.322, "holes": 1.272}, "r2scan_gap_at_one_k_point_ev": 2.295, "largest_force_left_ev_angstrom": 0.057, "structure_from_learned_potential": {"lattice_angstrom": [[9.567, 5.524, 0.0], [-9.567, 5.524, 0.0], [0.0, 0.0, 44.239]], "sites_fractional": [["Ga", 0.0033, 0.4995, 0.6324], ["Ga", 0.1644, 0.8321, 0.6341], ["Ga", 0.0047, 0.0016, 0.6317], ["Ga", 0.1615, 0.3272, 0.6355], ["Ga", 0.3371, 0.6729, 0.6357], ["Ga", 0.3367, 0.1696, 0.6352], ["Ga", 0.4969, 0.4999, 0.6347], ["Ga", 0.6701, 0.8356, 0.6344], ["Ga", 0.4961, 0.0025, 0.6328], ["Ga", 0.6669, 0.3324, 0.6349], ["Ga", 0.8341, 0.6669, 0.6339], ["Ga", 0.8297, 0.1663, 0.6343], ["N", 0.1703, 0.6681, 0.6195], ["N", 0.328, 0.0004, 0.6193], ["N", 0.1706, 0.1695, 0.6193], ["N", 0.3288, 0.4996, 0.6213], ["N", 0.5033, 0.8366, 0.6202], ["N", 0.502, 0.3361, 0.6199], ["N", 0.6656, 0.6657, 0.6204], ["N", 0.8356, 0.0021, 0.6198], ["N", 0.6648, 0.1672, 0.619], ["N", 0.8338, 0.4995, 0.6202], ["N", 0.9993, 0.8316, 0.6187], ["N", 0.9991, 0.3304, 0.6195], ["Ga", 0.1678, 0.6672, 0.5755], ["Ga", 0.3323, 0.0003, 0.5755], ["Ga", 0.168, 0.1678, 0.5754], ["Ga", 0.3324, 0.4998, 0.5764], ["Ga", 0.5004, 0.8335, 0.5758], ["Ga", 0.5002, 0.3335, 0.5759], ["Ga", 0.6664, 0.6663, 0.5759], ["Ga", 0.8334, 0.0005, 0.5756], ["Ga", 0.6665, 0.167, 0.5753], ["Ga", 0.8328, 0.4996, 0.5758], ["Ga", 0.0002, 0.8328, 0.5751], ["Ga", 0.0001, 0.3323, 0.5755], ["N", 0.0, 0.5, 0.5611], ["N", 0.1667, 0.8333, 0.5611], ["N", 0.0, 0.0, 0.5611], ["N", 0.1667, 0.3333, 0.5611], ["N", 0.3333, 0.6667, 0.5611], ["N", 0.3333, 0.1667, 0.5611], ["N", 0.5, 0.5, 0.5611], ["N", 0.6667, 0.8333, 0.5611], ["N", 0.5, 0.0, 0.5611], ["N", 0.6667, 0.3333, 0.5611], ["N", 0.8333, 0.6667, 0.5611], ["N", 0.8333, 0.1667, 0.5611], ["Ga", 0.0, 0.5, 0.5168], ["Ga", 0.1667, 0.8333, 0.5168], ["Ga", 0.0, 0.0, 0.5168], ["Ga", 0.1667, 0.3333, 0.5168], ["Ga", 0.3333, 0.6667, 0.5168], ["Ga", 0.3333, 0.1667, 0.5168], ["Ga", 0.5, 0.5, 0.5168], ["Ga", 0.6667, 0.8333, 0.5168], ["Ga", 0.5, 0.0, 0.5168], ["Ga", 0.6667, 0.3333, 0.5168], ["Ga", 0.8333, 0.6667, 0.5168], ["Ga", 0.8333, 0.1667, 0.5168], ["N", 0.1667, 0.6667, 0.5023], ["N", 0.3333, 1.0, 0.5023], ["N", 0.1667, 0.1667, 0.5023], ["N", 0.3333, 0.5, 0.5023], ["N", 0.5, 0.8333, 0.5023], ["N", 0.5, 0.3333, 0.5023], ["N", 0.6667, 0.6667, 0.5023], ["N", 0.8333, 1.0, 0.5023], ["N", 0.6667, 0.1667, 0.5023], ["N", 0.8333, 0.5, 0.5023], ["N", 0.0, 0.8333, 0.5023], ["N", 1.0, 0.3333, 0.5023], ["Ga", 0.1667, 0.6667, 0.4581], ["Ga", 0.3333, 1.0, 0.4581], ["Ga", 0.1667, 0.1667, 0.4581], ["Ga", 0.3333, 0.5, 0.4581], ["Ga", 0.5, 0.8333, 0.4581], ["Ga", 0.5, 0.3333, 0.4581], ["Ga", 0.6667, 0.6667, 0.4581], ["Ga", 0.8333, 1.0, 0.4581], ["Ga", 0.6667, 0.1667, 0.4581], ["Ga", 0.8333, 0.5, 0.4581], ["Ga", 0.0, 0.8333, 0.4581], ["Ga", 1.0, 0.3333, 0.4581], ["N", 0.0, 0.5, 0.4436], ["N", 0.1667, 0.8333, 0.4436], ["N", 0.0, 0.0, 0.4436], ["N", 0.1667, 0.3333, 0.4436], ["N", 0.3333, 0.6667, 0.4436], ["N", 0.3333, 0.1667, 0.4436], ["N", 0.5, 0.5, 0.4436], ["N", 0.6667, 0.8333, 0.4436], ["N", 0.5, 0.0, 0.4436], ["N", 0.6667, 0.3333, 0.4436], ["N", 0.8333, 0.6667, 0.4436], ["N", 0.8333, 0.1667, 0.4436], ["Ga", 0.0, 0.5, 0.3994], ["Ga", 0.1667, 0.8333, 0.3994], ["Ga", 0.0, 0.0, 0.3994], ["Ga", 0.1667, 0.3333, 0.3994], ["Ga", 0.3333, 0.6667, 0.3994], ["Ga", 0.3333, 0.1667, 0.3994], ["Ga", 0.5, 0.5, 0.3994], ["Ga", 0.6667, 0.8333, 0.3994], ["Ga", 0.5, 0.0, 0.3994], ["Ga", 0.6667, 0.3333, 0.3994], ["Ga", 0.8333, 0.6667, 0.3994], ["Ga", 0.8333, 0.1667, 0.3994], ["N", 0.1667, 0.6667, 0.3849], ["N", 0.3333, 1.0, 0.3849], ["N", 0.1667, 0.1667, 0.3849], ["N", 0.3333, 0.5, 0.3849], ["N", 0.5, 0.8333, 0.3849], ["N", 0.5, 0.3333, 0.3849], ["N", 0.6667, 0.6667, 0.3849], ["N", 0.8333, 1.0, 0.3849], ["N", 0.6667, 0.1667, 0.3849], ["N", 0.8333, 0.5, 0.3849], ["N", 0.0, 0.8333, 0.3849], ["N", 1.0, 0.3333, 0.3849], ["H", 0.3333, 1.0, 0.3619], ["H", 0.1667, 0.1667, 0.3619], ["H", 0.3333, 0.5, 0.3619], ["H", 0.5, 0.8333, 0.3619], ["H", 0.6667, 0.6667, 0.3619], ["H", 0.6667, 0.1667, 0.3619], ["H", 0.8333, 0.5, 0.3619], ["H", 0.0, 0.8333, 0.3619], ["H", 1.0, 0.3333, 0.3619], ["Ga", 0.0022, 0.4994, 0.9986], ["Ga", 0.1668, 0.8301, 0.0003], ["Ga", 0.0033, 0.9965, 0.9985], ["Ga", 0.1706, 0.3312, 0.9986], ["Ga", 0.3347, 0.6612, 0.9996], ["Ga", 0.336, 0.1642, 0.0005], ["Ga", 0.5014, 0.4971, 0.9992], ["Ga", 0.6661, 0.8273, 0.9986], ["Ga", 0.5012, 0.9965, 0.0022], ["Ga", 0.672, 0.3344, 0.0009], ["Ga", 0.8362, 0.665, 0.9991], ["Ga", 0.8335, 0.1643, 0.0075], ["N", 0.1692, 0.664, 0.0142], ["N", 0.3334, 0.9972, 0.0151], ["N", 0.1673, 0.1643, 0.0138], ["N", 0.3341, 0.4966, 0.0146], ["N", 0.5017, 0.8286, 0.0144], ["N", 0.5022, 0.3315, 0.0145], ["N", 0.6687, 0.6631, 0.014], ["N", 0.8344, 0.9962, 0.0134], ["N", 0.6673, 0.1636, 0.0162], ["N", 0.8385, 0.5006, 0.0145], ["N", 0.0015, 0.8315, 0.0148], ["N", 0.0025, 0.3321, 0.0135], ["Ga", 0.1675, 0.6668, 0.0583], ["Ga", 0.3327, 0.9997, 0.059], ["Ga", 0.1667, 0.1664, 0.0582], ["Ga", 0.334, 0.5, 0.0584], ["Ga", 0.5001, 0.832, 0.0585], ["Ga", 0.5, 0.3335, 0.0585], ["Ga", 0.6669, 0.6656, 0.0581], ["Ga", 0.8335, 0.9972, 0.0589], ["Ga", 0.6654, 0.1665, 0.0601], ["Ga", 0.8346, 0.501, 0.0584], ["Ga", 0.0002, 0.8329, 0.0585], ["Ga", 0.0025, 0.3355, 0.059], ["N", 0.0, 0.5, 0.0732], ["N", 0.1667, 0.8333, 0.0732], ["N", 0.0, 0.0, 0.0732], ["N", 0.1667, 0.3333, 0.0732], ["N", 0.3333, 0.6667, 0.0732], ["N", 0.3333, 0.1667, 0.0732], ["N", 0.5, 0.5, 0.0732], ["N", 0.6667, 0.8333, 0.0732], ["N", 0.5, 0.0, 0.0732], ["N", 0.6667, 0.3333, 0.0732], ["N", 0.8333, 0.6667, 0.0732], ["N", 0.8333, 0.1667, 0.0732], ["Ga", 0.0, 0.5, 0.1174], ["Ga", 0.1667, 0.8333, 0.1174], ["Ga", 0.0, 0.0, 0.1174], ["Ga", 0.1667, 0.3333, 0.1174], ["Ga", 0.3333, 0.6667, 0.1174], ["Ga", 0.3333, 0.1667, 0.1174], ["Ga", 0.5, 0.5, 0.1174], ["Ga", 0.6667, 0.8333, 0.1174], ["Ga", 0.5, 0.0, 0.1174], ["Ga", 0.6667, 0.3333, 0.1174], ["Ga", 0.8333, 0.6667, 0.1174], ["Ga", 0.8333, 0.1667, 0.1174], ["N", 0.1667, 0.6667, 0.1319], ["N", 0.3333, 1.0, 0.1319], ["N", 0.1667, 0.1667, 0.1319], ["N", 0.3333, 0.5, 0.1319], ["N", 0.5, 0.8333, 0.1319], ["N", 0.5, 0.3333, 0.1319], ["N", 0.6667, 0.6667, 0.1319], ["N", 0.8333, 1.0, 0.1319], ["N", 0.6667, 0.1667, 0.1319], ["N", 0.8333, 0.5, 0.1319], ["N", 0.0, 0.8333, 0.1319], ["N", 1.0, 0.3333, 0.1319], ["Ga", 0.1667, 0.6667, 0.1761], ["Ga", 0.3333, 1.0, 0.1761], ["Ga", 0.1667, 0.1667, 0.1761], ["Ga", 0.3333, 0.5, 0.1761], ["Ga", 0.5, 0.8333, 0.1761], ["Ga", 0.5, 0.3333, 0.1761], ["Ga", 0.6667, 0.6667, 0.1761], ["Ga", 0.8333, 1.0, 0.1761], ["Ga", 0.6667, 0.1667, 0.1761], ["Ga", 0.8333, 0.5, 0.1761], ["Ga", 0.0, 0.8333, 0.1761], ["Ga", 1.0, 0.3333, 0.1761], ["N", 0.0, 0.5, 0.1906], ["N", 0.1667, 0.8333, 0.1906], ["N", 0.0, 0.0, 0.1906], ["N", 0.1667, 0.3333, 0.1906], ["N", 0.3333, 0.6667, 0.1906], ["N", 0.3333, 0.1667, 0.1906], ["N", 0.5, 0.5, 0.1906], ["N", 0.6667, 0.8333, 0.1906], ["N", 0.5, 0.0, 0.1906], ["N", 0.6667, 0.3333, 0.1906], ["N", 0.8333, 0.6667, 0.1906], ["N", 0.8333, 0.1667, 0.1906], ["Ga", 0.0, 0.5, 0.2348], ["Ga", 0.1667, 0.8333, 0.2348], ["Ga", 0.0, 0.0, 0.2348], ["Ga", 0.1667, 0.3333, 0.2348], ["Ga", 0.3333, 0.6667, 0.2348], ["Ga", 0.3333, 0.1667, 0.2348], ["Ga", 0.5, 0.5, 0.2348], ["Ga", 0.6667, 0.8333, 0.2348], ["Ga", 0.5, 0.0, 0.2348], ["Ga", 0.6667, 0.3333, 0.2348], ["Ga", 0.8333, 0.6667, 0.2348], ["Ga", 0.8333, 0.1667, 0.2348], ["N", 0.1667, 0.6667, 0.2493], ["N", 0.3333, 1.0, 0.2493], ["N", 0.1667, 0.1667, 0.2493], ["N", 0.3333, 0.5, 0.2493], ["N", 0.5, 0.8333, 0.2493], ["N", 0.5, 0.3333, 0.2493], ["N", 0.6667, 0.6667, 0.2493], ["N", 0.8333, 1.0, 0.2493], ["N", 0.6667, 0.1667, 0.2493], ["N", 0.8333, 0.5, 0.2493], ["N", 0.0, 0.8333, 0.2493], ["N", 1.0, 0.3333, 0.2493], ["H", 0.3333, 1.0, 0.2724], ["H", 0.1667, 0.1667, 0.2724], ["H", 0.3333, 0.5, 0.2724], ["H", 0.5, 0.8333, 0.2724], ["H", 0.6667, 0.6667, 0.2724], ["H", 0.6667, 0.1667, 0.2724], ["H", 0.8333, 0.5, 0.2724], ["H", 0.0, 0.8333, 0.2724], ["H", 1.0, 0.3333, 0.2724], ["O", 0.4834, 0.4907, 0.9577], ["O", 0.3476, 0.1445, 0.8426], ["Sc", 0.0321, 0.8331, 0.8638], ["Sc", 0.9642, 0.3311, 0.7027], ["O", 0.3063, 0.5566, 0.7872], ["O", 0.509, 0.1456, 0.7963], ["Sc", 0.7722, 0.3228, 0.7611], ["Zr", 0.1638, 0.5736, 0.7627], ["Sc", 0.3847, 0.16, 0.7603], ["Sc", 0.5453, 0.7896, 0.7099], ["Sc", 0.3489, 0.8376, 0.9377], ["O", 0.0191, 0.9997, 0.8485], ["Sc", 0.4871, 0.7214, 0.8091], ["O", 0.8428, 0.9846, 0.9008], ["O", 0.8396, 0.4931, 0.9019], ["O", 0.6702, 0.8083, 0.9572], ["O", 0.4982, 0.9974, 0.9608], ["O", 0.3716, 0.3023, 0.7918], ["O", 0.8578, 0.6757, 0.9576], ["O", 0.5108, 0.4587, 0.8509], ["O", 0.6533, 0.3186, 0.8564], ["Sc", 0.16, 0.4787, 0.9308], ["O", 0.8131, 0.1782, 0.6755], ["O", 0.8777, 0.6645, 0.8468], ["Sc", 0.626, 0.0274, 0.8123], ["Sc", 0.6682, 0.9747, 0.8813], ["Sc", 0.6541, 0.4894, 0.8855], ["O", 0.3353, 0.4822, 0.9057], ["O", 0.4321, 0.8648, 0.8003], ["O", 0.0108, 0.8256, 0.9082], ["O", 0.1983, 0.8245, 0.8486], ["O", 0.511, 0.9369, 0.7237], ["O", 0.183, 0.3422, 0.9571], ["Sc", 0.9631, 0.2802, 0.8172], ["Sc", 0.341, 0.3242, 0.9328], ["Sc", 0.3199, 0.8972, 0.7049], ["O", 0.6523, 0.3227, 0.677], ["O", 0.1555, 0.8046, 0.6757], ["O", 0.2146, 0.0132, 0.7899], ["Sc", 0.5434, 0.3327, 0.8194], ["Zr", 0.5242, 0.3648, 0.7029], ["Sc", 0.4704, 0.1436, 0.8762], ["O", 0.0916, 0.702, 0.7887], ["O", 0.1739, 0.8288, 0.9578], ["O", 0.7849, 0.1933, 0.7929], ["O", 0.248, 0.0076, 0.7301], ["O", 0.4757, 0.0139, 0.6734], ["O", 0.6551, 0.8724, 0.8417], ["Zr", 0.3289, 0.776, 0.8718], ["Zr", 0.9253, 0.5658, 0.8147], ["O", 0.657, 0.1531, 0.9009], ["O", 0.027, 0.0008, 0.6731], ["Sc", 0.3024, 0.4987, 0.6973], ["O", 0.4771, 0.4915, 0.6769], ["O", 0.0049, 0.978, 0.9573], ["O", 0.5, 0.3061, 0.9074], ["O", 0.8569, 0.6846, 0.676], ["Zr", 0.8691, 0.8632, 0.7002], ["Zr", 0.9914, 0.6381, 0.7015], ["O", 0.7271, 0.8332, 0.7343], ["Sc", 0.6366, 0.1348, 0.7012], ["O", 0.0063, 0.3223, 0.9011], ["O", 0.3581, 0.6399, 0.848], ["O", 0.1441, 0.31, 0.6785], ["Zr", 0.0155, 0.1509, 0.8835], ["Sc", 0.1858, 0.1532, 0.8173], ["Sc", 0.5131, 0.6566, 0.9312], ["O", 0.6855, 0.3155, 0.9612], ["O", 0.5694, 0.2334, 0.734], ["O", 0.6959, 0.8403, 0.6761], ["Sc", 0.1716, 0.9949, 0.9328], ["Zr", 0.831, 0.3267, 0.8813], ["O", 0.7416, 0.4539, 0.7932], ["O", 0.5776, 0.6216, 0.7894], ["O", 0.3399, 0.1608, 0.958], ["O", 0.9239, 0.7491, 0.7309], ["Sc", 0.9848, 0.6416, 0.9318], ["O", 0.3415, 0.6611, 0.9569], ["O", 0.8398, 0.1539, 0.8547], ["O", 0.3624, 0.6856, 0.6779], ["O", 0.1666, 0.7259, 0.7318], ["O", 0.9019, 0.8092, 0.789], ["O", 0.1747, 0.1569, 0.9065], ["O", 0.3451, 0.1935, 0.6768], ["O", 0.1914, 0.6725, 0.9062], ["Sc", 0.8342, 0.8258, 0.9317], ["O", 0.3397, 0.2984, 0.7306], ["O", 0.9907, 0.1182, 0.7968], ["O", 0.1405, 0.439, 0.7293], ["O", 0.0266, 0.5113, 0.957], ["O", 0.709, 0.9263, 0.7879], ["Sc", 0.8447, 0.9161, 0.8174], ["O", 0.3446, 0.9902, 0.9086], ["Sc", 0.3371, 0.4564, 0.8607], ["Sc", 0.4216, 0.4771, 0.763], ["Sc", 0.1766, 0.1442, 0.7032], ["O", 0.9909, 0.0424, 0.7288], ["O", 0.6057, 0.508, 0.7369], ["Sc", 0.7381, 0.6824, 0.7608], ["O", 0.4874, 0.9843, 0.8541], ["O", 0.8994, 0.4627, 0.7281], ["O", 0.9934, 0.434, 0.7853], ["O", 0.948, 0.4344, 0.8433], ["O", 0.8099, 0.1887, 0.7334], ["O", 0.6697, 0.6593, 0.9066], ["O", 0.4864, 0.8202, 0.904], ["Sc", 0.5412, 0.1771, 0.9383], ["Sc", 0.0843, 0.8494, 0.7621], ["O", 0.4191, 0.6131, 0.7317], ["Sc", 0.3385, 0.9704, 0.8171], ["Sc", 0.8508, 0.0556, 0.7576], ["O", 0.151, 0.2898, 0.8453], ["O", 0.0109, 0.4973, 0.6742]]}, "structure_after_r2scan": {"lattice_angstrom": [[9.567, 5.524, 0.0], [-9.567, 5.524, 0.0], [0.0, 0.0, 44.239]], "sites_fractional": [["Ga", 0.0008, 0.4997, 0.6328], ["Ga", 0.1629, 0.8318, 0.6342], ["Ga", 0.0033, 0.0015, 0.632], ["Ga", 0.1597, 0.3275, 0.6352], ["Ga", 0.3356, 0.6724, 0.6353], ["Ga", 0.3345, 0.169, 0.6357], ["Ga", 0.4955, 0.4993, 0.6345], ["Ga", 0.6683, 0.8358, 0.634], ["Ga", 0.4945, 0.0024, 0.6329], ["Ga", 0.665, 0.3326, 0.6353], ["Ga", 0.8323, 0.6676, 0.6339], ["Ga", 0.828, 0.1667, 0.6346], ["N", 0.1682, 0.6677, 0.6197], ["N", 0.3264, 0.0002, 0.6195], ["N", 0.1692, 0.1693, 0.6195], ["N", 0.3276, 0.4994, 0.621], ["N", 0.5018, 0.8368, 0.62], ["N", 0.5, 0.3351, 0.6201], ["N", 0.6639, 0.6658, 0.6203], ["N", 0.8347, 0.0028, 0.6198], ["N", 0.6633, 0.1676, 0.6192], ["N", 0.8319, 0.4999, 0.6203], ["N", 0.9981, 0.832, 0.6188], ["N", 0.9972, 0.3311, 0.6197], ["Ga", 0.1675, 0.6672, 0.5757], ["Ga", 0.3319, 0.0004, 0.5757], ["Ga", 0.168, 0.1677, 0.5756], ["Ga", 0.3321, 0.4998, 0.5764], ["Ga", 0.5002, 0.8337, 0.5758], ["Ga", 0.5, 0.3333, 0.5761], ["Ga", 0.6662, 0.6663, 0.5759], ["Ga", 0.8334, 0.0008, 0.5757], ["Ga", 0.6664, 0.1672, 0.5755], ["Ga", 0.8326, 0.4996, 0.5759], ["Ga", 0.0001, 0.8329, 0.5752], ["Ga", 0.9999, 0.3327, 0.5757], ["N", 0.0, 0.5, 0.5611], ["N", 0.1667, 0.8333, 0.5611], ["N", 0.0, 0.0, 0.5611], ["N", 0.1667, 0.3333, 0.5611], ["N", 0.3333, 0.6667, 0.5611], ["N", 0.3333, 0.1667, 0.5611], ["N", 0.5, 0.5, 0.5611], ["N", 0.6667, 0.8333, 0.5611], ["N", 0.5, 0.0, 0.5611], ["N", 0.6667, 0.3333, 0.5611], ["N", 0.8333, 0.6667, 0.5611], ["N", 0.8333, 0.1667, 0.5611], ["Ga", 0.0, 0.5, 0.5168], ["Ga", 0.1667, 0.8333, 0.5168], ["Ga", 0.0, 0.0, 0.5168], ["Ga", 0.1667, 0.3333, 0.5168], ["Ga", 0.3333, 0.6667, 0.5168], ["Ga", 0.3333, 0.1667, 0.5168], ["Ga", 0.5, 0.5, 0.5168], ["Ga", 0.6667, 0.8333, 0.5168], ["Ga", 0.5, 0.0, 0.5168], ["Ga", 0.6667, 0.3333, 0.5168], ["Ga", 0.8333, 0.6667, 0.5168], ["Ga", 0.8333, 0.1667, 0.5168], ["N", 0.1667, 0.6667, 0.5023], ["N", 0.3333, 1.0, 0.5023], ["N", 0.1667, 0.1667, 0.5023], ["N", 0.3333, 0.5, 0.5023], ["N", 0.5, 0.8333, 0.5023], ["N", 0.5, 0.3333, 0.5023], ["N", 0.6667, 0.6667, 0.5023], ["N", 0.8333, 1.0, 0.5023], ["N", 0.6667, 0.1667, 0.5023], ["N", 0.8333, 0.5, 0.5023], ["N", 0.0, 0.8333, 0.5023], ["N", 1.0, 0.3333, 0.5023], ["Ga", 0.1667, 0.6667, 0.4581], ["Ga", 0.3333, 1.0, 0.4581], ["Ga", 0.1667, 0.1667, 0.4581], ["Ga", 0.3333, 0.5, 0.4581], ["Ga", 0.5, 0.8333, 0.4581], ["Ga", 0.5, 0.3333, 0.4581], ["Ga", 0.6667, 0.6667, 0.4581], ["Ga", 0.8333, 1.0, 0.4581], ["Ga", 0.6667, 0.1667, 0.4581], ["Ga", 0.8333, 0.5, 0.4581], ["Ga", 0.0, 0.8333, 0.4581], ["Ga", 1.0, 0.3333, 0.4581], ["N", 0.0, 0.5, 0.4436], ["N", 0.1667, 0.8333, 0.4436], ["N", 0.0, 0.0, 0.4436], ["N", 0.1667, 0.3333, 0.4436], ["N", 0.3333, 0.6667, 0.4436], ["N", 0.3333, 0.1667, 0.4436], ["N", 0.5, 0.5, 0.4436], ["N", 0.6667, 0.8333, 0.4436], ["N", 0.5, 0.0, 0.4436], ["N", 0.6667, 0.3333, 0.4436], ["N", 0.8333, 0.6667, 0.4436], ["N", 0.8333, 0.1667, 0.4436], ["Ga", 0.0, 0.5, 0.3994], ["Ga", 0.1667, 0.8333, 0.3994], ["Ga", 0.0, 0.0, 0.3994], ["Ga", 0.1667, 0.3333, 0.3994], ["Ga", 0.3333, 0.6667, 0.3994], ["Ga", 0.3333, 0.1667, 0.3994], ["Ga", 0.5, 0.5, 0.3994], ["Ga", 0.6667, 0.8333, 0.3994], ["Ga", 0.5, 0.0, 0.3994], ["Ga", 0.6667, 0.3333, 0.3994], ["Ga", 0.8333, 0.6667, 0.3994], ["Ga", 0.8333, 0.1667, 0.3994], ["N", 0.1667, 0.6667, 0.3849], ["N", 0.3333, 1.0, 0.3849], ["N", 0.1667, 0.1667, 0.3849], ["N", 0.3333, 0.5, 0.3849], ["N", 0.5, 0.8333, 0.3849], ["N", 0.5, 0.3333, 0.3849], ["N", 0.6667, 0.6667, 0.3849], ["N", 0.8333, 1.0, 0.3849], ["N", 0.6667, 0.1667, 0.3849], ["N", 0.8333, 0.5, 0.3849], ["N", 0.0, 0.8333, 0.3849], ["N", 1.0, 0.3333, 0.3849], ["H", 0.3333, 1.0, 0.3619], ["H", 0.1667, 0.1667, 0.3619], ["H", 0.3333, 0.5, 0.3619], ["H", 0.5, 0.8333, 0.3619], ["H", 0.6667, 0.6667, 0.3619], ["H", 0.6667, 0.1667, 0.3619], ["H", 0.8333, 0.5, 0.3619], ["H", 0.0, 0.8333, 0.3619], ["H", 1.0, 0.3333, 0.3619], ["Ga", 0.0018, 0.5021, 0.9986], ["Ga", 0.1663, 0.8325, 0.0001], ["Ga", 0.0028, 0.9984, 0.9985], ["Ga", 0.1702, 0.3339, 0.9985], ["Ga", 0.3342, 0.6637, 0.9993], ["Ga", 0.3352, 0.1666, 0.0003], ["Ga", 0.5006, 0.4995, 0.999], ["Ga", 0.6653, 0.8293, 0.9986], ["Ga", 0.5006, 0.9987, 0.0019], ["Ga", 0.6713, 0.3364, 0.0009], ["Ga", 0.8354, 0.6672, 0.9989], ["Ga", 0.8332, 0.1664, 0.0071], ["N", 0.1691, 0.6667, 0.0142], ["N", 0.333, 0.9995, 0.015], ["N", 0.1669, 0.1667, 0.0138], ["N", 0.3339, 0.4993, 0.0146], ["N", 0.5013, 0.831, 0.0143], ["N", 0.5015, 0.3339, 0.0144], ["N", 0.6681, 0.6651, 0.014], ["N", 0.8339, 0.9981, 0.0134], ["N", 0.667, 0.1655, 0.0161], ["N", 0.8381, 0.5027, 0.0145], ["N", 0.0012, 0.8334, 0.0147], ["N", 0.0021, 0.3344, 0.0136], ["Ga", 0.1675, 0.6671, 0.0582], ["Ga", 0.3324, 0.9998, 0.0588], ["Ga", 0.1667, 0.1667, 0.058], ["Ga", 0.3339, 0.5003, 0.0583], ["Ga", 0.5, 0.8322, 0.0584], ["Ga", 0.4998, 0.3338, 0.0584], ["Ga", 0.6668, 0.6658, 0.058], ["Ga", 0.8334, 0.9975, 0.0588], ["Ga", 0.6652, 0.1666, 0.0599], ["Ga", 0.8345, 0.5013, 0.0583], ["Ga", 0.0001, 0.8329, 0.0584], ["Ga", 0.0025, 0.3358, 0.0589], ["N", 0.0, 0.5, 0.0732], ["N", 0.1667, 0.8333, 0.0732], ["N", 0.0, 0.0, 0.0732], ["N", 0.1667, 0.3333, 0.0732], ["N", 0.3333, 0.6667, 0.0732], ["N", 0.3333, 0.1667, 0.0732], ["N", 0.5, 0.5, 0.0732], ["N", 0.6667, 0.8333, 0.0732], ["N", 0.5, 0.0, 0.0732], ["N", 0.6667, 0.3333, 0.0732], ["N", 0.8333, 0.6667, 0.0732], ["N", 0.8333, 0.1667, 0.0732], ["Ga", 0.0, 0.5, 0.1174], ["Ga", 0.1667, 0.8333, 0.1174], ["Ga", 0.0, 0.0, 0.1174], ["Ga", 0.1667, 0.3333, 0.1174], ["Ga", 0.3333, 0.6667, 0.1174], ["Ga", 0.3333, 0.1667, 0.1174], ["Ga", 0.5, 0.5, 0.1174], ["Ga", 0.6667, 0.8333, 0.1174], ["Ga", 0.5, 0.0, 0.1174], ["Ga", 0.6667, 0.3333, 0.1174], ["Ga", 0.8333, 0.6667, 0.1174], ["Ga", 0.8333, 0.1667, 0.1174], ["N", 0.1667, 0.6667, 0.1319], ["N", 0.3333, 1.0, 0.1319], ["N", 0.1667, 0.1667, 0.1319], ["N", 0.3333, 0.5, 0.1319], ["N", 0.5, 0.8333, 0.1319], ["N", 0.5, 0.3333, 0.1319], ["N", 0.6667, 0.6667, 0.1319], ["N", 0.8333, 1.0, 0.1319], ["N", 0.6667, 0.1667, 0.1319], ["N", 0.8333, 0.5, 0.1319], ["N", 0.0, 0.8333, 0.1319], ["N", 1.0, 0.3333, 0.1319], ["Ga", 0.1667, 0.6667, 0.1761], ["Ga", 0.3333, 1.0, 0.1761], ["Ga", 0.1667, 0.1667, 0.1761], ["Ga", 0.3333, 0.5, 0.1761], ["Ga", 0.5, 0.8333, 0.1761], ["Ga", 0.5, 0.3333, 0.1761], ["Ga", 0.6667, 0.6667, 0.1761], ["Ga", 0.8333, 1.0, 0.1761], ["Ga", 0.6667, 0.1667, 0.1761], ["Ga", 0.8333, 0.5, 0.1761], ["Ga", 0.0, 0.8333, 0.1761], ["Ga", 1.0, 0.3333, 0.1761], ["N", 0.0, 0.5, 0.1906], ["N", 0.1667, 0.8333, 0.1906], ["N", 0.0, 0.0, 0.1906], ["N", 0.1667, 0.3333, 0.1906], ["N", 0.3333, 0.6667, 0.1906], ["N", 0.3333, 0.1667, 0.1906], ["N", 0.5, 0.5, 0.1906], ["N", 0.6667, 0.8333, 0.1906], ["N", 0.5, 0.0, 0.1906], ["N", 0.6667, 0.3333, 0.1906], ["N", 0.8333, 0.6667, 0.1906], ["N", 0.8333, 0.1667, 0.1906], ["Ga", 0.0, 0.5, 0.2348], ["Ga", 0.1667, 0.8333, 0.2348], ["Ga", 0.0, 0.0, 0.2348], ["Ga", 0.1667, 0.3333, 0.2348], ["Ga", 0.3333, 0.6667, 0.2348], ["Ga", 0.3333, 0.1667, 0.2348], ["Ga", 0.5, 0.5, 0.2348], ["Ga", 0.6667, 0.8333, 0.2348], ["Ga", 0.5, 0.0, 0.2348], ["Ga", 0.6667, 0.3333, 0.2348], ["Ga", 0.8333, 0.6667, 0.2348], ["Ga", 0.8333, 0.1667, 0.2348], ["N", 0.1667, 0.6667, 0.2493], ["N", 0.3333, 1.0, 0.2493], ["N", 0.1667, 0.1667, 0.2493], ["N", 0.3333, 0.5, 0.2493], ["N", 0.5, 0.8333, 0.2493], ["N", 0.5, 0.3333, 0.2493], ["N", 0.6667, 0.6667, 0.2493], ["N", 0.8333, 1.0, 0.2493], ["N", 0.6667, 0.1667, 0.2493], ["N", 0.8333, 0.5, 0.2493], ["N", 0.0, 0.8333, 0.2493], ["N", 1.0, 0.3333, 0.2493], ["H", 0.3333, 1.0, 0.2724], ["H", 0.1667, 0.1667, 0.2724], ["H", 0.3333, 0.5, 0.2724], ["H", 0.5, 0.8333, 0.2724], ["H", 0.6667, 0.6667, 0.2724], ["H", 0.6667, 0.1667, 0.2724], ["H", 0.8333, 0.5, 0.2724], ["H", 0.0, 0.8333, 0.2724], ["H", 1.0, 0.3333, 0.2724], ["O", 0.4809, 0.4961, 0.9577], ["O", 0.3383, 0.1489, 0.8431], ["Sc", 0.0193, 0.8321, 0.8638], ["Sc", 0.9625, 0.3329, 0.7029], ["O", 0.2945, 0.5656, 0.7846], ["O", 0.4975, 0.148, 0.7968], ["Sc", 0.7674, 0.3248, 0.7617], ["Zr", 0.1402, 0.5702, 0.7614], ["Sc", 0.3758, 0.1628, 0.7608], ["Sc", 0.5382, 0.793, 0.7089], ["Sc", 0.3455, 0.8425, 0.9372], ["O", 0.0085, 0.0006, 0.8489], ["Sc", 0.4727, 0.7221, 0.8077], ["O", 0.8366, 0.9898, 0.9016], ["O", 0.8362, 0.4982, 0.902], ["O", 0.6668, 0.8124, 0.9572], ["O", 0.4944, 0.0016, 0.9607], ["O", 0.3594, 0.3033, 0.792], ["O", 0.8544, 0.6794, 0.9576], ["O", 0.5034, 0.4623, 0.8512], ["O", 0.6471, 0.3238, 0.8564], ["Sc", 0.156, 0.4825, 0.9307], ["O", 0.8103, 0.1803, 0.6755], ["O", 0.8611, 0.6612, 0.8477], ["Sc", 0.6125, 0.0273, 0.8126], ["Sc", 0.6618, 0.9795, 0.8818], ["Sc", 0.6531, 0.4974, 0.8845], ["O", 0.3318, 0.4872, 0.9059], ["O", 0.4179, 0.8671, 0.8013], ["O", 0.0062, 0.8295, 0.9083], ["O", 0.1869, 0.825, 0.8491], ["O", 0.5025, 0.9391, 0.7241], ["O", 0.1806, 0.3472, 0.9572], ["Sc", 0.952, 0.2797, 0.8177], ["Sc", 0.339, 0.3294, 0.9326], ["Sc", 0.3139, 0.9048, 0.7057], ["O", 0.649, 0.3244, 0.6773], ["O", 0.1518, 0.8067, 0.6758], ["O", 0.2029, 0.0149, 0.7906], ["Sc", 0.534, 0.3368, 0.8194], ["Zr", 0.5196, 0.3651, 0.7034], ["Sc", 0.4642, 0.1506, 0.8763], ["O", 0.0704, 0.6987, 0.7883], ["O", 0.1708, 0.8331, 0.9577], ["O", 0.7732, 0.1904, 0.7931], ["O", 0.2365, 0.0115, 0.7308], ["O", 0.473, 0.0133, 0.6734], ["O", 0.6464, 0.8786, 0.8423], ["Zr", 0.3218, 0.7786, 0.8713], ["Zr", 0.9112, 0.5632, 0.8155], ["O", 0.6509, 0.1576, 0.9011], ["O", 0.0225, 0.0009, 0.6734], ["Sc", 0.3012, 0.4987, 0.6969], ["O", 0.4739, 0.4889, 0.6764], ["O", 0.0021, 0.9821, 0.9574], ["O", 0.4972, 0.3131, 0.9075], ["O", 0.8523, 0.6871, 0.6759], ["Zr", 0.8624, 0.8665, 0.7003], ["Zr", 0.9877, 0.6434, 0.7014], ["O", 0.7196, 0.839, 0.7342], ["Sc", 0.6322, 0.1368, 0.7015], ["O", 0.0016, 0.3268, 0.9016], ["O", 0.3503, 0.6417, 0.8476], ["O", 0.1401, 0.3115, 0.6781], ["Zr", 0.0091, 0.1545, 0.8837], ["Sc", 0.1756, 0.1552, 0.8176], ["Sc", 0.5091, 0.6614, 0.9309], ["O", 0.6823, 0.3191, 0.9612], ["O", 0.5613, 0.233, 0.7342], ["O", 0.6918, 0.8426, 0.6757], ["Sc", 0.1683, 0.9999, 0.9324], ["Zr", 0.8256, 0.3302, 0.8818], ["O", 0.7291, 0.4508, 0.7938], ["O", 0.5628, 0.619, 0.7893], ["O", 0.3369, 0.1657, 0.958], ["O", 0.9154, 0.752, 0.7309], ["Sc", 0.9813, 0.6455, 0.9316], ["O", 0.3389, 0.6663, 0.9568], ["O", 0.8334, 0.1579, 0.8557], ["O", 0.3594, 0.6837, 0.6772], ["O", 0.1622, 0.7312, 0.7317], ["O", 0.8888, 0.8132, 0.789], ["O", 0.1698, 0.1623, 0.9067], ["O", 0.3392, 0.1897, 0.6773], ["O", 0.1873, 0.6763, 0.9063], ["Sc", 0.8302, 0.8306, 0.9316], ["O", 0.3338, 0.3017, 0.7305], ["O", 0.977, 0.1167, 0.7973], ["O", 0.14, 0.4393, 0.7291], ["O", 0.024, 0.5162, 0.9571], ["O", 0.6916, 0.9215, 0.7881], ["Sc", 0.8325, 0.9188, 0.818], ["O", 0.3412, 0.9973, 0.9091], ["Sc", 0.3295, 0.4591, 0.861], ["Sc", 0.4072, 0.4777, 0.7627], ["Sc", 0.1702, 0.1449, 0.7037], ["O", 0.9811, 0.0469, 0.7287], ["O", 0.6018, 0.5086, 0.7371], ["Sc", 0.724, 0.6854, 0.7607], ["O", 0.4781, 0.9894, 0.8545], ["O", 0.91, 0.4727, 0.7304], ["O", 0.9771, 0.4301, 0.7862], ["O", 0.9402, 0.436, 0.844], ["O", 0.8042, 0.1934, 0.7334], ["O", 0.6667, 0.6658, 0.9063], ["O", 0.4797, 0.8231, 0.9037], ["Sc", 0.5377, 0.1817, 0.938], ["Sc", 0.0694, 0.8522, 0.7631], ["O", 0.4233, 0.6145, 0.7301], ["Sc", 0.3276, 0.9749, 0.818], ["Sc", 0.8367, 0.0531, 0.7578], ["O", 0.1421, 0.2921, 0.8456], ["O", 0.0022, 0.4983, 0.6746]]}, "definitions": "The barrier for holes is the channel's valence edge less the insulator's, and that for electrons is the insulator's conduction edge less the channel's. By our own rule, the glass's valence edge passes over one filled level for every 20 anions, which in oxides usually puts it 0.2 to 0.7 eV under the highest, and with nitrogen can put it further. Its conduction edge passes over up to as many empty levels that are spread over fewer than ten atoms.", "run_times": ["r²SCAN and HSE06 on the channel's crystal (4 atoms): 11 s on 16 vCPUs (Intel Xeon).", "melt, quench and vibrations of the glass with PET-MAD, 6 runs (104 atoms): 4,457 to 4,699 s each on 4 vCPUs (AMD EPYC).", "r²SCAN relaxation of the glass in the DFT code, 6 runs (104 atoms): 127 to 470 s each on 16 vCPUs (AMD EPYC, Intel Xeon).", "levels of the glass in the DFT code, once with HSE06 and twice with dielectric-dependent PBE0, 6 runs (104 atoms): 220 to 714 s each on 16 vCPUs (AMD EPYC, Intel Xeon).", "melt and quench of the insulator on the channel with PET-MAD, 10 runs (281 atoms): 727 to 2,314 s each on 16 vCPUs (AMD EPYC, Intel Xeon).", "r²SCAN relaxation of the stack in the DFT code, 10 runs (371 atoms): 341 to 900 s each on 16 vCPUs (AMD EPYC, Intel Xeon)."]}